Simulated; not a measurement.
{"formula": "Al2BiAs", "space_group": "I-42d", "property": "second-order optical susceptibility", "method": {"name": "r²SCAN perturbation theory to third order, for the electrons at low frequency with the ions held, on the structure from r²SCAN+rVV10", "program": "The DFT code, with our own scripts for the figures over directions", "known_error": "In our tests on CdTe, ZnGeP₂, GaAs and ZnO, whose gaps in r²SCAN are under 1.5 eV, the largest entries were 1.2, 1.2, 1.35 and 3.2 times those measured with infrared light (ZnO's by Zu et al., arXiv:2304.14532), and a smaller entry was far rougher."}, "notes": ["The response has local fields but no excitons, and keeps r²SCAN's own gap, which is about 1.2 eV on its k-mesh, though a mesh can miss the band edges.", "d is half of χ⁽²⁾, in Voigt's notation with x, y and z along a, b and c. Symmetry, and Kleinman's at low frequency, gives the entries that aren't listed, and all change sign in the inverted crystal.", "A powder's d is Kurtz and Perry's root mean square over orientations, which ignores phase matching. The largest d is a size, without its sign.", "A direction in square brackets is a lattice vector's.", "If spin–orbit coupling, which this response leaves out, makes the real gap narrower than r²SCAN's is without it, the electrons' response is probably larger.", "The tests that give the known error had no compound of Bi.", "The remaining notes are on the crystal's structure and ground state.", "Without spin–orbit coupling, the gap in r²SCAN+rVV10 of a compound of Pb, Bi or Po can be far wider than the real one, as it is in PbTe and Bi₂Te₃.", "With spin–orbit coupling a gap in r²SCAN+rVV10 is usually too narrow, so it needn't be nearer the real one than the gap without."], "values": {"powder_d_pm_per_V": 51.0, "largest_d_with_pump_and_harmonic_polarised_alike_pm_per_V": 69.6, "light_polarised_for_that_d": "along [221]", "d_pm_per_V": {"d14": -60.3}, "refractive_indices_for_light_polarised": {"across c": 3.32, "along c": 3.335}, "miller_ratio_pm_per_V": 0.05}, "structure": {"cell": {"a": 6.004, "c": 11.914}, "sites": [["Al", "8d", 0.2852, 0.25, 0.125], ["Bi", "4a", 0, 0, 0], ["As", "4b", 0, 0, 0.5]], "relaxed_in": "r²SCAN+rVV10", "starting_structure": "a calculated one from the Alexandria database"}, "ground_state": {"method": "r²SCAN+rVV10", "program": "dft", "energy_above_hull_meV_per_atom": 44, "magnetic_order": "none"}, "notes_on_the_results": {"notes": ["Miller's ratio is the powder's d over the cube of the mean linear susceptibility. The run bounds its own numerical error at 0.04 pm/V in an entry of d."]}, "run_times": {"this_property": ["r²SCAN DFPT Raman tensors and χ⁽²⁾ with their ground state (8 atoms, 4×4×4 k-mesh, 8×8×8 k-mesh for the density and further k-points of its own for the field's response): 12 min on 16 vCPUs (AMD EPYC)."]}}